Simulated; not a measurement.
{"series": "S in place of P at the dislocations of InP", "what_changes": "the dislocation", "about": "These values are gathered from the members' own records, and the series may have further members that aren't given here. A pair of members is compared in the methods that have both. The methods disagree on it if two put it in opposite orders, each by more than any stated margin, and it's otherwise too close to tell if one is within that margin. Signs are counted likewise. A percentage is null where the mean size is within the margin. Agreement between methods doesn't show that they're right.", "quantities": [{"quantity": "the binding energy at the best place found, with the Fermi level at mid-gap unless a note says otherwise, in eV (positive for attraction)", "methods_and_checks": ["Plane-wave PAW DFT, on periodic arrays of dislocations 1 to 4 nm apart. r²SCAN relaxed the structures, and the other methods are single points. This kind of calculation missed its small check against measurements. In Si, r²SCAN binds neutral O 44% and neutral B 90% more strongly than measured, and neutral Au 53% more weakly, though measurements average over sites. A weaker check of sites, mostly against images of nitride alloys, passed with 9 of 10: in eight cases in GaN, AlN and diamond (four from one experiment) r²SCAN puts the solute on the observed side of the core, as its size alone would, and in GaN it picks the dislocation that gathers more Al, but not the one that gathers more Mg. Binding energies in other hosts, and the charge levels, are unchecked."], "members": [{"member": "30° Shockley partial (In core)", "note": "Its charge is +1 at the core and +1 in the perfect crystal. Its Fermi level is 65% of the way up the gap. Its record lists doubts.", "r²SCAN": 0.37, "HSE06": 0.38, "dielectric-dependent r²SCAN hybrid": 0.38}, {"member": "30° Shockley partial (P core)", "note": "Its charge is +1 at the core and +1 in the perfect crystal. Its record lists doubts.", "r²SCAN": 0.04, "HSE06": 0.03, "dielectric-dependent r²SCAN hybrid": 0.03}, {"member": "90° Shockley partial (In core; double period)", "note": "Its charge is +1 at the core and +1 in the perfect crystal. Its Fermi level is 64% of the way up the gap. Its record lists doubts."}, {"member": "90° Shockley partial (P core; double period)", "note": "Its charge is +1 at the core and +1 in the perfect crystal. Its record lists doubts.", "r²SCAN": 0.0, "HSE06": -0.01, "dielectric-dependent r²SCAN hybrid": -0.01}, {"member": "perfect 60° dislocation (In core)", "note": "Its charge is +1 at the core and +1 in the perfect crystal. Its record lists doubts.", "r²SCAN": 0.19, "HSE06": 0.18, "dielectric-dependent r²SCAN hybrid": 0.19}, {"member": "perfect 60° dislocation (P core)", "note": "Its charge is +1 at the core and +1 in the perfect crystal. Its Fermi level is 63% of the way up the gap. Its record lists doubts.", "r²SCAN": 0.48, "HSE06": 0.49, "dielectric-dependent r²SCAN hybrid": 0.49}, {"member": "Lomer edge dislocation (In core)", "note": "Its charge is +1 at the core and +1 in the perfect crystal. Its record lists doubts.", "r²SCAN": 0.85, "HSE06": 0.88, "dielectric-dependent r²SCAN hybrid": 0.88}, {"member": "Lomer edge dislocation (P core)", "note": "Its charge is +1 at the core and +1 in the perfect crystal. Its record lists doubts.", "r²SCAN": 0.2, "HSE06": 0.19, "dielectric-dependent r²SCAN hybrid": 0.19}, {"member": "perfect screw dislocation (glide set)", "note": "Its charge is +1 at the core and +1 in the perfect crystal. Its record lists doubts.", "r²SCAN": 0.36, "HSE06": 0.42, "dielectric-dependent r²SCAN hybrid": 0.43}]}]}